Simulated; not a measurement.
{"formula": "Ba2TeS", "space_group": "R-3m", "property": "orbital make-up of the electronic states", "method": {"name": "r²SCAN+rVV10, with Löwdin's projections of the states", "program": "our DFT code", "known_error": "In our tests on 61 crystals, our DFT code and VASP agreed within 0.05 eV on a centre and 1 point on a share nine times in ten, but another choice of orbitals often changes a share by 10 to 60% of itself, and typically moves a centre by 0.1 eV, or by 0.3 for an early metal's d and 0.7 for a metal's p."}, "notes": ["Our DFT code projects the states on free atoms' orbitals, made orthogonal by Löwdin's method, and our own script averages over energy, so counts and shares are approximate.", "A shell's centre is the mean energy of the middle 80% of its filled states, over all its element's atoms, and its marks are the means around their 10% and 90% points. Its count includes its share of the bonds, so a formally empty shell has one too.", "Energies are from the valence-band top, and states are counted down to −17 eV. A shell may have gaps between its marks, so its centre is a mean and needn't be a level. Weight in a distant band can pull a mark far out, and the centre too.", "The shares of the highest filled and the lowest empty state are means over any states that are degenerate with them. Those within 0.3 eV can differ, since a flatter band nearby can outweigh that state.", "The rest of the states lies in shells that aren't named, such as most elements' outer s, or in no orbital, as between the atoms. Most metals' empty p shells aren't projected on, so their neighbours' counts and shares take in part of that weight.", "The empty d shell of Ba is projected on for the shares, and not for the counts.", "The d shell of Ba is wide enough to take in part of the neighbours' states, so its weight in the filled states can be too high.", "These states are calculated without spin–orbit coupling, which would split Ba 5p and Te 5p.", "The remaining notes are on the crystal's structure and ground state.", "The gap in r²SCAN+rVV10 is typically 20 to 30% too narrow, by our tests.", "With spin–orbit coupling a gap in r²SCAN+rVV10 is usually too narrow, so it needn't be nearer the real one than the gap without."], "values": {"filled_shells": {"Ba 5p": {"electrons_per_atom": 6.0, "centre_eV": -12.39, "lower_mark_eV": -12.8, "upper_mark_eV": -11.7}, "Te 5s": {"electrons_per_atom": 1.8, "centre_eV": -9.16, "lower_mark_eV": -10.4, "upper_mark_eV": -9.1}, "Te 5p": {"electrons_per_atom": 5.4, "centre_eV": -0.85, "lower_mark_eV": -1.8, "upper_mark_eV": -0.4}, "S 3p": {"electrons_per_atom": 5.5, "centre_eV": -1.5, "lower_mark_eV": -2.0, "upper_mark_eV": -0.9}}, "shares_within_0.3_eV_of_the_valence_band_top_percent": {"Te 5p": 76, "Ba 5d": 12, "S 3p": 9, "the rest": 2}, "shares_within_0.3_eV_of_the_conduction_band_bottom_percent": {"Ba 5d": 95, "Te 5p": 1, "S 3p": 1, "the rest": 3}, "shares_of_the_highest_filled_state_percent": {"Te 5p": 78, "S 3p": 15, "Ba 5d": 5, "the rest": 2}, "shares_of_the_lowest_empty_state_percent": {"Ba 5d": 98, "the rest": 2}}, "structure": {"cell": {"a": 4.724, "c": 23.318}, "sites": [["Ba", "6c", 0, 0, 0.2423], ["Te", "3a", 0, 0, 0], ["S", "3b", 0, 0, 0.5]], "relaxed_in": "r²SCAN+rVV10", "starting_structure": "a calculated one from the Alexandria database"}, "ground_state": {"method": "r²SCAN+rVV10", "program": "our DFT code", "energy_above_hull_meV_per_atom": 31, "magnetic_order": "none"}, "notes_on_the_results": {"notes": ["The highest energy at which Ba 5p holds most of the states is −12.19 eV, and the next band begins 1.20 eV above that."]}, "run_times": {"this_property": ["Our DFT code, r²SCAN+rVV10 single point with density of states, 2 runs (4 atoms, 6×6×6 k-mesh, 14×14×14 k-mesh for the density of states): 10 to 11 s each on 16 vCPUs (AMD EPYC).", "Of these, the runs added for the analysis of the shells (methods run: r²SCAN+rVV10) used 2.7 vCPU-minutes.", "Of these, the runs added for the analysis of the band edges (methods run: r²SCAN+rVV10) used 2.9 vCPU-minutes.", "A calculation may also rest on runs that weren't added for it."]}}